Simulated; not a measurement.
{"formula": "Ba2MnPd3As4", "space_group": "P-4m2", "property": "altermagnetism and spin splitting", "method": {"name": "r²SCAN", "program": "dft", "known_error": "Its classing of a given order agreed with a second analysis for all 137 antiferromagnets in our tests, so it is as sure as the calculated order and structure."}, "notes": ["The remaining notes are on the crystal's structure and ground state.", "r²SCAN can give a metal moments that are too large, or that the real one lacks, and can choose the wrong order."], "structure": {"cell": {"a": 4.519, "c": 10.475}, "sites": [["Ba", "2g", 0, 0.5, 0.2561], ["Mn", "1a", 0, 0, 0], ["Pd", "1b", 0.5, 0.5, 0], ["Pd", "2g", 0, 0.5, 0.6125], ["As", "1c", 0.5, 0.5, 0.5], ["As", "1d", 0, 0, 0.5], ["As", "2g", 0, 0.5, 0.8706]], "relaxed_in": "r²SCAN", "starting_structure": "a calculated one from the Alexandria database"}, "values": {"is_altermagnet": false, "largest_spin_moment_within_a_sphere_μB": 4.08}, "ground_state": {"method": "r²SCAN", "program": "dft", "energy_above_hull_meV_per_atom": 33, "magnetic_order": "antiferromagnetic"}, "notes_on_the_results": {"notes": ["In the calculated order, spins are parallel out to 10.11 Å, and opposed in all of the Mn–Mn pairs at 10.47 Å and in all at 11.41 Å. The real crystal's pattern can be another.", "It isn't an altermagnet, since a translation takes one spin's atoms to the other's, which makes the two spins' bands the same at every k-point. None of the orders that were searched is one."]}}